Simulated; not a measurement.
{"formula": "Sr2ZnNpS5", "space_group": "Cmc2_1", "property": "Bader charges", "method": {"name": "r²SCAN, with Bader's analysis of the density", "program": "our DFT code", "known_error": "In our tests on over 100 crystals, our DFT code's and VASP's mean charges of an element differed by 0.01 e in the median, and by about 0.3 e at most, in perchlorates, where our DFT code's match a calculation with all the electrons."}, "notes": ["Sites are numbered by element in the order of the structure's list, and are given only where an element's atoms differ by 0.05 e or more.", "A Bader charge is not an oxidation state: in a salt it's usually smaller, and in an alloy it also counts how the atoms share the space.", "Our own script averages the atoms' charges, and gives any maximum of the density on a bond between two like atoms of a non-metal or metalloid to those atoms.", "The values leave out spin–orbit coupling.", "The remaining notes are on the crystal's structure and ground state.", "A partly filled 5f shell has several states in r²SCAN, and a calculation can end in one that is up to 0.1 eV per atom above the lowest, with another gap and another ranking of the magnetic orders.", "The ground state's moments on neptunium are the spins alone, without the orbital moments that spin–orbit coupling brings. The real moments on neptunium, and their order, may be quite different, or they may vanish.", "r²SCAN puts the filled 5f levels of neptunium too high and the empty ones too low, so the real gap may be much wider than r²SCAN's.", "With spin–orbit coupling a gap in r²SCAN is usually too narrow, so it needn't be nearer the real one than the gap without.", "r²SCAN can choose the wrong magnetic order, or give one to a crystal that really has none."], "caution": "The crystal's structure or ground state is in some doubt; see the notes after the results.", "values": {"mean_charges_e": {"Sr": 1.56, "Zn": 0.9, "Np": 2.02, "S": -1.21}, "charges_of_unlike_sites_e": {"S1": -1.04, "S2": -1.23, "S3": -1.19, "S4": -1.3, "S5": -1.28}, "mean_basin_volumes_Å3": {"Sr": 19.0, "Zn": 13.0, "Np": 18.9, "S": 29.4}}, "structure": {"cell": {"a": 4.026, "b": 17.343, "c": 12.432}, "sites": [["Sr", "4a", 0, 0.107, 0], ["Sr", "4a", 0, 0.1222, 0.3605], ["Zn", "4a", 0, 0.4462, 0.2468], ["Np", "4a", 0, 0.2047, 0.6624], ["S", "4a", 0, 0.0496, 0.6469], ["S", "4a", 0, 0.2899, 0.0157], ["S", "4a", 0, 0.309, 0.3103], ["S", "4a", 0, 0.3561, 0.6763], ["S", "4a", 0, 0.4976, 0.9099]], "relaxed_in": "r²SCAN", "starting_structure": "a calculated one from the Alexandria database"}, "ground_state": {"method": "r²SCAN", "program": "our DFT code", "energy_above_hull_meV_per_atom": 17, "magnetic_order": "antiferromagnetic", "kind_of_order_is_decided_in_this_method": false}, "notes_on_the_results": {"notes": ["The remaining notes are on the crystal's structure and ground state.", "The magnetic order is undecided, since the lowest states are too close to rank with confidence.", "The gap depends on the order: in r²SCAN and on the same k-points, another state, with a net moment of 3.0 μB per formula unit, has a gap that is 0.10 eV narrower.", "The ground state's band edges weren't searched for again with spin–orbit coupling, so its gap with that may be too wide."]}, "run_times": {"this_property": ["Our DFT code, r²SCAN single point with Bader charges (36 atoms, 60 k-points, spin-polarised): 5.7 min on 16 vCPUs (Intel Xeon)."]}}